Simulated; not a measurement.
{"formula": "TaRhGe", "space_group": "F-43m", "property": "electronic permittivity and Born charges", "method": {"name": "HSE06 perturbation theory, with the ions held, on the structure from r²SCAN", "program": "dft", "known_error": "In our tests of HSE06 on 19 crystals without moments, the electronic permittivity was typically 2% from the measured one, and at worst 35% too low."}, "notes": ["The indices and the reflectance, at normal incidence, hold well below the gap and above the vibrations, and the polarisability is by Clausius and Mossotti's relation.", "The structure's stability wasn't tested in HSE06.", "The values leave out spin–orbit coupling.", "The remaining notes are on the crystal's structure and ground state.", "In an intermetallic compound, boride, carbide or silicide of a transition metal, the gap in r²SCAN can be too wide as well as too narrow."], "caution": "Some of these results are doubtful; see the notes after them.", "values": {"electronic_permittivity": 16.4, "refractive_index": 4.05, "principal_refractive_indices": [4.05, 4.05, 4.05], "birefringence": 0.0, "reflectance_below_the_gap": 0.365, "electronic_polarisability_Å3_per_formula_unit": 10.4, "electronic_permittivity_tensor": [[16.4, 0, 0], [0, 16.4, 0], [0, 0, 16.4]], "born_charges_e": [{"site": "Ta", "mean": 4.26}, {"site": "Rh", "mean": -5.61}, {"site": "Ge", "mean": 1.35}]}, "structure": {"cell": {"a": 5.935}, "sites": [["Ta", "4a", 0, 0, 0], ["Rh", "4c", 0.25, 0.25, 0.25], ["Ge", "4b", 0.5, 0.5, 0.5]], "relaxed_in": "r²SCAN", "starting_structure": "a calculated one from the Alexandria database"}, "ground_state": {"method": "r²SCAN", "program": "dft", "energy_above_hull_meV_per_atom": 0, "magnetic_order": "none"}, "notes_on_the_results": {"notes": ["Where the gap without exact exchange is narrow or closed, as it is here, HSE06's electronic permittivity can be far off."]}, "run_times": {"this_property": ["HSE06 single point (3 atoms, 5×5×5 k-mesh): 9 s on 16 vCPUs (Intel Xeon).", "HSE06 DFPT permittivity and Born charges with their ground state (3 atoms, 5×5×5 k-mesh, further k-points of its own for the field's response): 30 s on 16 vCPUs (Intel Xeon).", "Together these used 10 vCPU-minutes."]}}